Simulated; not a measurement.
{"formula": "Ba2In2Se5", "space_group": "Pbca", "property": "the band gap in LAK, TASK, mTASK or HLE17, semilocal stand-ins for a hybrid", "method": {"name": "a meta-GGA made for gaps, starting from the crystal as relaxed in r²SCAN+rVV10", "program": "VASP 6.6.1", "settings": {"functional": "mTASK"}, "run_in": "mTASK", "in_general": "Each meta-GGA is self-consistent on the ground state's structure and magnetic order, without spin–orbit coupling. Against measured gaps, our mean signed errors for s–p semiconductors and for insulators over 4.5 eV were: TASK +0.1 and −0.5 eV, mTASK +0.4 and +0.5, LAK −0.2 and −2.4, HLE17 −0.3 and −1.7, and r²SCAN −0.6 and −2.5. All were low for oxides with empty d shells, and TASK averaged −0.7 in oxides and fluorides. VASP gives the levels, and our own scripts find the band edges. Any check in GPAW calls Libxc through a wrapper of our own for LAK and HLE17, and makes some of its PAW files afresh."}, "structure": {"cell": {"a": 12.254, "b": 13.684, "c": 13.19}, "sites": [["Ba", "8c", 0.0053, 0.1916, 0.0306], ["Ba", "8c", 0.2495, 0.6902, 0.7452], ["In", "8c", 0.0604, 0.5512, 0.1942], ["In", "8c", 0.2285, 0.0272, 0.465], ["Se", "8c", 0.002, 0.7268, 0.2162], ["Se", "8c", 0.0676, 0.5743, 0.8935], ["Se", "8c", 0.0888, 0.0262, 0.8758], ["Se", "8c", 0.2326, 0.0434, 0.146], ["Se", "8c", 0.2419, 0.212, 0.4879]], "relaxed_in": "r²SCAN+rVV10", "starting_structure": "a measured one from the Crystallography Open Database"}, "values": {"band_gap_in_mTASK_in_eV": 3.03, "excess_of_the_least_direct_gap_over_the_band_gap_in_mTASK_in_eV": 0}, "notes_on_the_results": {"notes": ["Band gap in mTASK, by VASP, on the structure that r²SCAN+rVV10 gave: 3.03 eV, direct, at Γ.", "Band gap in r²SCAN+rVV10 itself, by our DFT code in the ground state: 1.91 eV, direct, at Γ."]}, "run_times": {"this_calculation": ["VASP, mTASK ground state and band-edge search (72 atoms, 4 k-points): 6.0 h on 60 vCPUs (AMD EPYC)."]}}